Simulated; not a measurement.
{"formula": "Ba3ZnGa", "space_group": "Cmcm", "property": "plasma frequency and Fermi velocity", "method": {"name": "r²SCAN+rVV10", "program": "The DFT code and BoltzTraP2 26.3.1", "known_error": "In our tests on 28 metals, its plasma frequencies missed the measured ones by 13% in the median and were mostly too high, most of all in the magnets Fe and FeSn, at 1.7 and 2.6 times the measured."}, "notes": ["BoltzTraP2 interpolated the bands from 709 irreducible k-points. The sums over the Fermi surface are at 300 K, without spin–orbit coupling. The plasma frequency is Drude's, unscreened. All electrons are taken to have one mean free path λ, which isn't calculated. Correlations that make electrons heavier are left out."], "values": {"plasma_frequency_eV": 2.8, "rms_fermi_velocity_1e5_m_per_s": 4.45, "resistivity_times_mean_free_path_1e-16_ohm_m2": 29.3, "lowest_plasma_frequency_eV": 1.54, "highest_plasma_frequency_eV": 3.26, "resistivity_times_mean_free_path_along_best_axis_1e-16_ohm_m2": 21.0, "resistivity_times_mean_free_path_along_worst_axis_1e-16_ohm_m2": 106}, "structure": {"cell": {"a": 5.791, "b": 23.057, "c": 5.791}, "sites": [["Ba", "4c", 0, 0.0808, 0.25], ["Ba", "4c", 0, 0.2494, 0.25], ["Ba", "4c", 0, 0.4172, 0.25], ["Zn", "4c", 0, 0.6617, 0.25], ["Ga", "4c", 0, 0.8391, 0.25]], "relaxed_in": "r²SCAN+rVV10", "starting_structure": "a calculated one from the Alexandria database"}, "ground_state": {"method": "r²SCAN+rVV10", "program": "dft", "energy_above_hull_meV_per_atom": 24, "magnetic_order": "none"}, "notes_on_the_results": {"notes": ["The plasma frequency is 3.26 eV along a, 3.24 along c and 1.54 along b, with a root mean square of 2.80. On their own k-mesh, these sums have 0.59 states per eV and atom at the Fermi level.", "The resistivity times λ is 21.0 × 10⁻¹⁶ Ω m² along a, 22.1 along c and 106 along b, with a harmonic mean of 29.3."]}, "run_times": {"this_property": ["r²SCAN+rVV10 single point with band energies, 4 runs (10 atoms, 189 k-points): from 53 s (bands at 265 k-points) to 74 s (bands at 50 k-points) on 4 vCPUs, summing to 4.5 min.", "r²SCAN+rVV10 single point with band energies, 3 runs (10 atoms, 189 k-points): from 15 s (bands at 320 k-points) to 33 s (bands at 709 k-points) on 16 vCPUs, summing to 75 s.", "BoltzTraP2, band interpolation and Boltzmann transport, 4 runs (10 atoms, 10 bands): from 2 s (50 irreducible k-points) to 5 s (709 irreducible k-points) on 4 vCPUs (AMD EPYC), summing to 12 s.", "Together these used 39 vCPU-minutes."]}}